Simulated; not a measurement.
{"formula": "C10H7N3O5Zn", "space_group": "Cc", "property": "relaxed structure and formation energy", "method": {"name": "r²SCAN+rVV10", "program": "dft", "known_error": "On molecular and organic crystals with hydrogen in our tests, none with a Hubbard U, it put 14 formation energies 0.1 eV per atom below their measured enthalpies, and made volumes 5% too small, on average. Its competing phases and elements may have used one too. Put on one zero, their energies agreed within 0.13 meV per atom in nine of ten, but about one magnetic run in fifty ended in another state."}, "notes": ["The hull is built from a list of measured and predicted phases of these elements, in the same method. Most of those were relaxed by a learned potential and then loosely by DFT, which in a few left the potential's cell as it was.", "The formation energy leaves out zero-point energy, which matters with so much hydrogen.", "An organic compound can lie far above the hull and still keep, since its bonds change only over high barriers.", "The groups are judged by their atoms' distances, and leave out bonds to metals.", "A label such as C1 counts that element's sites, in the structure's order.", "The formation energy is relative to hcp Zn, graphite, O₂ molecules, N₂ molecules and H₂ molecules.", "Our list of phases has no other structure of this formula, so none was compared.", "The gap in r²SCAN+rVV10 is typically 20 to 30% too narrow, by our tests."], "values": {"formation_energy_eV_per_atom": -0.437, "energy_above_hull_meV_per_atom": 206, "cohesive_energy_eV_per_atom": 5.2, "band_gap_eV": 3.69, "gap_is_direct": false, "least_direct_gap_eV": 3.7, "density_g_per_cm3": 2.13, "volume_Å3_per_atom": 9.42, "magnetic_order": "none", "covalent_groups_of_non_metals_per_formula_unit": {"C10H5N3O4": 1, "H2O": 1}, "dimensions_of_bonding": 3, "is_polar": true, "nearest_neighbours_Å": {"O–H": 0.98, "C–H": 1.08, "C–O": 1.24, "C–N": 1.31, "C–C": 1.38, "Zn–O": 1.92}, "neighbours": {"Zn": "5 O (4 at 1.92 to 2.28 and 1 at 2.74 Å) and 1 N at 2.01 Å", "C1 and C5": "2 O at 1.24 to 1.28 Å (124 to 125° apart) and 1 C at 1.50 Å", "C2": "2 C at 1.38 and 1.39 Å and 1 N at 1.42 Å", "C3, C8 and C9": "1 H at 1.08 Å and 2 C at 1.38 to 1.40 Å (C–C–C 119 to 120°)", "C4 and C6": "1 H at 1.08 Å and 2 N at 1.31 to 1.37 Å (N–C–N 109 to 110°)", "C7 and C10": "3 C at 1.39 to 1.50 Å", "O1, O3 and O5": "1 C at 1.25 to 1.28 Å and 1 Zn at 1.92 to 2.15 Å (C–O–Zn 108 to 144°)", "O2": "1 C at 1.24 Å and 1 Zn at 2.74 Å (C–O–Zn 73°)", "O4": "2 H at 0.98 Å (104° apart) and 1 Zn at 2.28 Å", "N1": "3 C (1 at 1.35, 1 at 1.37 and 1 at 1.42 Å)", "N2": "1 C at 1.31 Å and 1 N at 1.37 Å (C–N–N 107°)", "N3": "1 C at 1.31 Å, 1 N at 1.37 Å (C–N–N 109°) and 1 Zn at 2.01 Å", "H1, H2, H3, H4 and H7": "1 C at 1.08 Å", "H5": "1 O at 0.98 Å, facing 1 O at 1.82 Å (O–H···O 162°)", "H6": "1 O at 0.98 Å, facing 1 N at 2.07 Å (O–H···N 159°)"}, "shortest_distances_of_other_pairs_Å": {"Zn–C": 2.67}, "lowest_mixture_of_other_formulas": [{"formula": "NH4CH2O2N", "space_group": "Ibam", "share_of_atoms": 0.423, "formation_energy_eV_per_atom": -0.731, "structure_is_from": "the Materials Project"}, {"formula": "C", "share_of_atoms": 0.288}, {"formula": "ZnCO3", "space_group": "R-3c", "share_of_atoms": 0.192, "formation_energy_eV_per_atom": -1.623, "structure_is_from": "the Materials Project"}, {"formula": "C3H6N6", "space_group": "P2_1/c", "share_of_atoms": 0.096, "formation_energy_eV_per_atom": -0.23}], "energy_above_that_mixture_meV_per_atom": 206}, "structure": {"cell": {"a": 11.214, "b": 10.023, "c": 9.801, "beta": 117.21}, "sites": [["Zn", "4a", 0.0009, 0.065, -0.005], ["C", "4a", 0.0129, 0.2589, 0.1872], ["C", "4a", 0.0419, 0.3797, 0.5621], ["C", "4a", 0.0759, 0.3362, 0.4498], ["C", "4a", 0.1489, 0.369, 0.853], ["C", "4a", 0.1707, 0.0563, 0.8377], ["C", "4a", 0.2708, 0.436, 0.7474], ["C", "4a", 0.3129, 0.0906, 0.8745], ["C", "4a", 0.345, 0.136, 0.7612], ["C", "4a", 0.4117, 0.0854, 0.0271], ["C", "4a", 0.4763, 0.1744, 0.7995], ["O", "4a", 0.0816, 0.0518, 0.7015], ["O", "4a", 0.13, 0.2621, 0.2047], ["O", "4a", 0.1521, 0.0387, 0.9553], ["O", "4a", 0.3988, 0.2975, 0.2885], ["O", "4a", 0.4186, 0.3069, 0.5806], ["N", "4a", 0.1467, 0.3922, 0.7143], ["N", "4a", 0.268, 0.3967, 0.9641], ["N", "4a", 0.3441, 0.4399, 0.896], ["H", "4a", 0.064, 0.33, 0.8644], ["H", "4a", 0.1778, 0.3077, 0.4778], ["H", "4a", 0.2673, 0.1412, 0.6437], ["H", "4a", 0.301, 0.4652, 0.6621], ["H", "4a", 0.3105, 0.2758, 0.2794], ["H", "4a", 0.3791, 0.3308, 0.1868], ["H", "4a", 0.3853, 0.0547, 0.1154]], "relaxed_in": "r²SCAN+rVV10", "before_relaxation": {"source": "a measured one from the Crystallography Open Database", "space_group": "Cc", "cell": {"a": 11.118, "b": 10.599, "c": 9.761, "beta": 116.45}, "sites": [["Zn", "4a", 0, 0.0647, 0], ["C", "4a", 0.0137, 0.2517, 0.1907], ["C", "4a", 0.0412, 0.3813, 0.5598], ["C", "4a", 0.0758, 0.3346, 0.4501], ["C", "4a", 0.1489, 0.3703, 0.8496], ["C", "4a", 0.1688, 0.0586, 0.8371], ["C", "4a", 0.268, 0.4452, 0.7468], ["C", "4a", 0.3129, 0.0942, 0.8745], ["C", "4a", 0.3452, 0.1413, 0.7635], ["C", "4a", 0.4119, 0.0835, 0.025], ["C", "4a", 0.4769, 0.1801, 0.8017], ["O", "4a", 0.0836, 0.0519, 0.7031], ["O", "4a", 0.1284, 0.2555, 0.2059], ["O", "4a", 0.1503, 0.0419, 0.9546], ["O", "4a", 0.4011, 0.2987, 0.292], ["O", "4a", 0.4209, 0.3135, 0.5899], ["N", "4a", 0.146, 0.3971, 0.7129], ["N", "4a", 0.2658, 0.3995, 0.9616], ["N", "4a", 0.341, 0.4482, 0.8932], ["H", "4a", 0.0776, 0.3358, 0.8624], ["H", "4a", 0.1644, 0.3133, 0.4756], ["H", "4a", 0.2794, 0.1474, 0.6628], ["H", "4a", 0.2958, 0.4726, 0.6749], ["H", "4a", 0.3387, 0.2501, 0.2877], ["H", "4a", 0.387, 0.3148, 0.2008], ["H", "4a", 0.3906, 0.0529, 0.1009]]}}, "measured": ["Measured at an unlisted temperature: a = 11.118 Å, b = 10.599 Å, c = 9.761 Å and β = 116.45° (Chen et al., CrystEngComm, 2012; COD 7207367). The relaxed volume is 4.9% smaller. In the measured cell, the relaxed fractional coordinates put every atom but H within 0.11 Å of its measured place, and every H within 0.40 Å. A measured place of H is often rough, above all where it was found with X-rays, which hardly see H and put it too near the atom that it is bonded to."], "notes_on_the_results": {"notes": ["DFT reaches this structure both by itself and after a learned potential has taken the relaxation's first steps. No distortion of lower symmetry was looked for, except any that an order of spins or orbitals brings, so the crystal may be unstable against one.", "No moments survive from a start with parallel spins.", "The band gap is indirect, from a point near k = (0, 0.5, 0) to a point near k = (0.49, 0, −0.01). The least direct gap lies at a point near k = (0.37, 0, 0). Here k is in the reciprocal axes of the conventional cell."]}, "run_times": {"relaxation_and_ground_state": ["The learned potential PET-MAD, first guess at the structure, which DFT may not use (52 atoms): 49 s on 4 vCPUs (AMD EPYC).", "r²SCAN+rVV10 single point, 3 runs (52 atoms): from 17 s (18 k-points, spin-polarised) to 49 s (100 k-points) on 16 vCPUs (AMD EPYC), summing to 84 s.", "r²SCAN+rVV10 relaxation, 3 runs (52 atoms): from 12 s (18 k-points, 2 steps) to 34 s (18 k-points, 12 steps) on 16 vCPUs (AMD EPYC), summing to 77 s.", "r²SCAN+rVV10 single point with band energies, 3 runs (52 atoms, 18 k-points): from 17 s (bands at 15 k-points) to 37 s (bands at 57 k-points) on 16 vCPUs (AMD EPYC), summing to 80 s.", "Together these used 68 vCPU-minutes."]}}